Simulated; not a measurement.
{"step": "the O vacancy + H₂ → 2 H on its cations", "site": "a vacancy of O", "place": "5.1 Å into the amorphous Al₂O₃ from interface 2, amorphous InGaZnO₄ over amorphous Al₂O₃", "stack": "amorphous Al₂O₃ on amorphous InGaZnO₄", "series": ["the reactions of one O vacancy (at O234, a vacancy of O) in a stack of amorphous Al₂O₃ on amorphous InGaZnO₄, by the reagent", "the step the O vacancy + H₂ → 2 H on its cations, at the O vacancy of amorphous Al₂O₃ in a stack of amorphous Al₂O₃ on amorphous InGaZnO₄, by its depth at interface 2, amorphous InGaZnO₄ over amorphous Al₂O₃", "the O vacancy + H₂ → 2 H on its cations, at the vacancy that O234 leaves in a stack of amorphous Al₂O₃ on amorphous InGa₃Zn₂O₈, and in stacks made from the same glass, by the channel's share of In among In and Ga"], "model": "The clean cell has 270 atoms and is 11.0 × 11.0 Å in the plane. It repeats 14 Å of amorphous InGaZnO₄ and 11 Å of amorphous Al₂O₃, with no vacuum. The periodic stack has 14 Å of amorphous InGaZnO₄ and 11 Å of amorphous Al₂O₃, with two abrupt interfaces and no hydrogen. Both glasses were melted and quenched together, with walls to keep their cations from mixing, on the learned potential NEP89, and then annealed on the learned potential PET-MAD, while a restraint kept the layers from polarising along the normal. This one was chosen from 8 that r²SCAN relaxed, by their energies, gaps, built-in fields and odd coordinations. r²SCAN aged it by keeping whichever of 630 local disturbances lowered it, and relaxed its atoms and its period at a fixed area. The disorder of so small a cell leaves a built-in field of about 0.4 V/nm in the amorphous InGaZnO₄, in r²SCAN. It is one model of many possible local structures.", "method": "Plane-wave PAW DFT in our DFT code, with waves that fade out about a cutoff of 510 eV and end at 561, the one k-point (¼, ¼, ¼) and 0.01 eV of Gaussian smearing. A model of springs sketched routes for this step, with its possible partners and the sides from which they meet. A learned potential followed those, and proposed 2 routes. The meta-GGA r²SCAN took a single point at each one's top, and relaxed the ends of the lowest 1, with all atoms free in a fixed lattice. It ran a climbing-image nudged elastic band of five inner images on 1 of them. The screened hybrid HSE06 then relaxed that route's ends and band again. The values in the double range-separated hybrid HISS are single points on HSE06's structures. The values in r²SCAN+rVV10 and the GGA RPBE are single points on r²SCAN's structures. The periodic images of each stage's fitted dipole are removed by this study's own model of layered dielectrics. Every functional's start, top and end were solved with a search for lower electronic states. This is one step at one site of one model, and another mechanism can be lower. The energies have no vibrations, tunnelling or temperature.", "known_errors": "Against 10 measured activation energies of H₂'s reaction with dangling bonds and of the H's loss, with zero-point terms, HSE06 was 0.35 eV off on average (16% of their size). That missed our marks, but beat predicting no change between like cases. The others' mean misses were: HISS 0.36 eV (17%), r²SCAN 0.39 eV (18%). At the Si and Ge of a channel, its barriers counted from H₂ in the gas were on average 0.33 eV too low (21%), and its energies to free an H atom 0.48 eV too high (18%). Some of the measured barriers count from H₂ dissolved in the oxide, which could move that first error by 0.1 eV (6%) either way. Those are all in Si, SiGe, SiC or SiO₂, and no other material's, passivant's or step's energy was checked. In 162 cases drawn at random, a wider search from another seed found a top over 0.1 eV lower in r²SCAN for 11, by up to 1.05 eV (65% of its barrier). In 124 cases, VASP's r²SCAN barrier on the same structures differed by 0.01 eV on average (0.9%). A site alone was relaxed once from the clean stack's structure, with no search for lower forms. ", "notes": ["The two paths differ in whether O82–Al149 and O82–Al176 change, so some of the functionals' spread may come from that."], "conventions": "The reaction energy is the end's less the start's. Each is this route's own local minimum, with the reactants or the products side by side, and their lowest form can lie well under it. Atoms keep their numbers in the clean stack, but for added ones and the site's own H, which follow those, and z runs across the layers. Each near atom is given in one periodic image, so a bond may cross the cell's edge. An IAO charge is an atom's charge in our DFT code's intrinsic atomic orbitals.", "bonds_in_HSE06": {"broken": ["O82–Al149", "O139–Al142", "Al158–Al167", "H271–H272"], "formed": ["O82–Al176", "Al146–O213", "Al150–H272", "Al158–H271", "Al167–H272", "Al192–O216"]}, "barrier_eV": {"HSE06": 0.65, "HISS": 0.69, "r²SCAN": 0.57, "r²SCAN+rVV10": 0.57, "RPBE": 0.65}, "reverse_barrier_eV": {"HSE06": 1.74, "HISS": 1.92, "r²SCAN": 1.66, "r²SCAN+rVV10": 1.64, "RPBE": 1.53}, "reaction_energy_eV": {"HSE06": -1.08, "HISS": -1.23, "r²SCAN": -1.09, "r²SCAN+rVV10": -1.07, "RPBE": -0.88}, "eV over the neutral site alone and H₂ in the gas": {"start": {"HSE06": 0.86, "HISS": 0.82, "r²SCAN": 0.8, "r²SCAN+rVV10": 0.68, "RPBE": 1.25}, "top": {"HSE06": 1.52, "HISS": 1.52, "r²SCAN": 1.37, "r²SCAN+rVV10": 1.26, "RPBE": 1.9}, "end": {"HSE06": -0.22, "HISS": -0.4, "r²SCAN": -0.29, "r²SCAN+rVV10": -0.38, "RPBE": 0.37}}, "agreement_of_the_functionals": {"spread_of_the_barrier": "0.12 eV, or 18% of HSE06's barrier", "all_give_the_reaction_energy_one_sign": true}, "paths": {"HSE06": {"distance_along_it_angstrom": [0.0, 0.72, 1.75, 2.81, 3.78, 4.82, 5.74], "uncorrected_energy_eV": [0.0, 0.05, 0.65, -0.23, -0.56, -1.0, -1.08], "lengths_angstrom": {"O82–Al149": [2.24, 2.55, 2.58, 2.54, 2.53, 2.56, 2.59], "O82–Al176": [2.51, 2.2, 2.18, 2.23, 2.24, 2.16, 2.11], "O139–Al142": [2.11, 2.11, 2.15, 2.14, 2.17, 2.36, 2.73], "Al146–O213": [2.73, 2.69, 2.69, 2.68, 2.59, 2.26, 2.2], "Al150–H272": [2.71, 2.48, 2.04, 1.82, 1.86, 1.72, 1.68], "Al158–Al167": [2.8, 2.83, 3.01, 3.24, 3.08, 3.27, 3.23], "Al158–H271": [3.31, 3.18, 2.83, 2.92, 1.99, 1.66, 1.64], "Al167–H271": [2.79, 2.7, 2.53, 2.53, 2.42, 2.35, 2.1], "Al167–H272": [2.54, 2.29, 1.87, 1.64, 1.6, 1.55, 1.57], "Al192–O216": [2.54, 2.55, 2.58, 2.59, 2.55, 2.46, 2.17], "H271–H272": [0.75, 0.76, 1.08, 2.07, 2.09, 2.17, 2.25]}}, "r²SCAN": {"distance_along_it_angstrom": [0.0, 0.89, 1.78, 2.87, 3.85, 4.94, 5.87], "uncorrected_energy_eV": [0.0, 0.08, 0.57, -0.32, -0.66, -1.05, -1.09], "lengths_angstrom": {"O139–Al142": [2.09, 2.05, 2.08, 2.07, 2.09, 2.19, 2.65], "Al146–O213": [2.73, 2.68, 2.68, 2.68, 2.58, 2.19, 2.19], "Al150–H272": [2.77, 2.44, 2.04, 1.82, 1.86, 1.72, 1.68], "Al158–Al167": [2.81, 2.85, 3.01, 3.25, 3.09, 3.31, 3.25], "Al158–H271": [3.36, 3.12, 2.82, 2.92, 1.97, 1.65, 1.64], "Al167–H271": [2.82, 2.66, 2.53, 2.54, 2.43, 2.37, 2.12], "Al167–H272": [2.59, 2.23, 1.86, 1.64, 1.6, 1.56, 1.56], "Al192–O216": [2.55, 2.56, 2.59, 2.6, 2.56, 2.47, 2.2], "H271–H272": [0.75, 0.77, 1.08, 2.1, 2.08, 2.17, 2.23]}}}, "hydrogen's_vibrations_in_r²SCAN": {"moving_atoms_with_all_others_held": ["H271", "H272"], "harmonic_modes_per_cm": {"start": [283, 452, 507, 880, 1034, 4253], "top": ["739i", 791, 1169, 1210, 1501, 1680], "end": [570, 885, 1023, 1228, 1717, 2275], "H₂ in the gas": [4437]}, "zero_point_energy_to_add_eV": {"barrier": {"H": -0.066, "D": -0.046}, "top_over_H₂_in_the_gas": {"H": 0.12, "D": 0.08}, "reverse_barrier": {"H": -0.083, "D": -0.059}, "reaction_energy": {"H": 0.018, "D": 0.013}}}, "rates": {"about": "Estimates as (kT/h) exp(−barrier/kT), with any zero-point term above, and with no entropy or tunnelling. They are for atoms that already lie as at that end, so the supply of a reactant isn't in them. A barrier under 0.15 eV has none, nor has a path with no top between its ends, or an end that is held or that lies over a dip. The isotope ratio is from the harmonic partition functions of the modes above. An error of 0.1 eV is a factor of 18 at 125 °C, and of 6 at 400 °C.", "forward at 125 °C": {"log10_per_second": {"HSE06": 5.5, "HISS": 5.0, "r²SCAN": 6.5, "r²SCAN+rVV10": 6.5, "RPBE": 5.5}, "spread_in_decades": 1.5, "rate_over_that_with_D_for_every_moving_H": 2.8}, "forward at 400 °C": {"log10_per_second": {"HSE06": 8.8, "HISS": 8.5, "r²SCAN": 9.4, "r²SCAN+rVV10": 9.4, "RPBE": 8.8}, "spread_in_decades": 0.9, "rate_over_that_with_D_for_every_moving_H": 2.3}, "reverse at 125 °C": {"log10_per_second": {"HSE06": -8.1, "HISS": -10.3, "r²SCAN": -7.0, "r²SCAN+rVV10": -6.8, "RPBE": -5.4}, "spread_in_decades": 4.9, "rate_over_that_with_D_for_every_moving_H": 2.3}, "reverse at 400 °C": {"log10_per_second": {"HSE06": 0.7, "HISS": -0.6, "r²SCAN": 1.3, "r²SCAN+rVV10": 1.5, "RPBE": 2.3}, "spread_in_decades": 2.9, "rate_over_that_with_D_for_every_moving_H": 1.8}}, "electrons_in_HSE06": {"gap of amorphous InGaZnO₄, eV": 2.62, "start": {"iao_charges": {"H271": 0.1, "H272": 0.01, "Al167": 0.96, "Al158": 1.12, "Al150": 1.03}, "localised orbitals over the valence edge of amorphous InGaZnO₄": [{"eV": 1.85, "spin": "both", "filling": 1.0, "largest_shares": {"Al167": 0.26, "Al158": 0.17, "Al150": 0.13, "O236": 0.09}}]}, "top": {"iao_charges": {"H271": -0.2, "H272": -0.01, "Al167": 1.11, "Al158": 1.23, "Al150": 1.12}, "localised orbitals over the valence edge of amorphous InGaZnO₄": [{"eV": 2.08, "spin": "both", "filling": 1.0, "largest_shares": {"H271": 0.3, "H272": 0.16, "Al167": 0.11, "Al158": 0.06}}]}, "end": {"iao_charges": {"H271": -0.26, "H272": -0.23, "Al167": 1.21, "Al158": 1.2, "Al150": 1.2}, "localised orbitals over the valence edge of amorphous InGaZnO₄": [{"eV": 0.46, "spin": "both", "filling": 1.0, "largest_shares": {"H271": 0.26, "H272": 0.17, "O270": 0.13, "O201": 0.06}}]}}, "ends_in_HSE06": {"start": [{"atom": "H271", "bonds_angstrom": {"H272": 0.752}}, {"atom": "H272", "bonds_angstrom": {"H271": 0.752}}, {"atom": "Al167", "bonds_angstrom": {"O201": 1.758, "O213": 1.791, "O220": 1.815, "Al150": 2.789, "Al158": 2.803}}, {"atom": "Al158", "bonds_angstrom": {"O236": 1.757, "O267": 1.788, "O249": 1.846, "Al167": 2.803}, "bond_angles_degrees": [95.2, 102.6, 102.7, 110.6, 116.7, 129.0]}, {"atom": "Al150", "bonds_angstrom": {"O270": 1.861, "O219": 1.933, "O199": 1.936, "O236": 1.959, "O233": 1.993, "Al167": 2.789}}], "end": [{"atom": "H271", "bonds_angstrom": {"Al158": 1.639}}, {"atom": "H272", "bonds_angstrom": {"Al167": 1.568, "Al150": 1.683}, "bond_angles_degrees": [132.6]}, {"atom": "Al167", "bonds_angstrom": {"H272": 1.568, "O201": 1.745, "O220": 1.756, "O213": 1.833}, "bond_angles_degrees": [88.8, 103.2, 108.2, 108.5, 112.2, 132.1]}, {"atom": "Al158", "bonds_angstrom": {"H271": 1.639, "O236": 1.738, "O267": 1.768, "O249": 1.805}, "bond_angles_degrees": [90.6, 98.6, 108.8, 109.4, 120.6, 122.5]}, {"atom": "Al150", "bonds_angstrom": {"H272": 1.683, "O236": 1.849, "O199": 1.865, "O233": 1.941, "O270": 1.994, "O219": 2.033}}]}, "near_atoms_in_HSE06_angstrom": {"start": {"H272": [-0.07, 1.26, -0.37], "H271": [0.4, 1.67, 0.05], "Al167": [1.33, -0.79, -0.88], "Al158": [-0.21, -1.29, 1.4], "Al150": [-1.44, -1.03, -0.82], "Al159": [-1.24, 1.72, 1.17], "O219": [-2.2, 0.37, 0.28], "O220": [1.43, 0.7, -1.91], "O199": [-1.39, 0.52, -1.98], "O249": [-0.79, 0.18, 2.35], "O201": [2.34, -0.49, 0.53], "O236": [-1.58, -2.19, 0.75], "Al183": [0.02, 1.11, -2.88], "O251": [0.35, 2.52, 1.76], "O267": [1.15, -1.88, 2.4], "O270": [-1.16, -2.5, -1.92], "Al145": [-2.78, 1.47, -1.1], "O71": [-1.97, 2.84, -0.15], "O213": [2.3, -1.9, -1.9], "Al152": [2.66, -0.71, 2.3], "O233": [-3.33, -1.65, -0.99], "Al185": [-2.5, -0.01, 3.02], "Al188": [2.96, 1.77, -1.99], "Al190": [3.94, 0.22, 0.11], "Al141": [-4.25, -0.67, 0.35], "O200": [3.99, 0.24, -1.76], "Al151": [-3.01, -3.2, 0.1], "O196": [1.03, -4.18, -1.3], "Al147": [-3.71, -1.68, -2.76], "O139": [-4.24, -2.55, 1.32], "Al146": [1.92, -2.03, -4.6], "Al142": [4.67, -2.81, 1.15], "Al176": [4.24, 4.31, -1.97], "O82": [3.77, 4.27, -4.44], "Al192": [-2.06, -5.34, -4.79], "O216": [-2.03, 3.87, -6.58], "Al149": [3.16, 3.99, -6.58]}, "top, those over 0.1 Å from the start": {"H272": [0.0, 0.0, 0.0], "H271": [0.0, 1.08, 0.04], "Al167": [1.43, -0.77, -0.92], "Al158": [-0.27, -1.33, 1.5], "Al159": [-1.13, 1.68, 1.11], "O219": [-2.36, 0.25, 0.28], "Al176": [4.22, 4.32, -2.09], "O82": [3.79, 4.27, -4.23], "Al149": [3.1, 3.99, -6.69]}, "end, those over 0.1 Å from the start": {"H272": [0.16, -1.41, -1.38], "H271": [0.24, -0.09, 0.44], "Al167": [1.55, -0.77, -1.06], "Al158": [-0.28, -1.14, 1.58], "Al159": [-1.31, 1.69, 1.24], "O220": [1.45, 0.8, -1.83], "O249": [-0.92, 0.22, 2.57], "O201": [2.51, -0.73, 0.4], "O236": [-1.3, -2.13, 0.58], "O251": [0.32, 2.4, 1.65], "O270": [-1.44, -2.73, -1.96], "O213": [2.32, -1.94, -2.23], "O233": [-3.28, -1.56, -1.01], "Al185": [-2.6, -0.04, 3.18], "Al188": [3.02, 1.77, -1.9], "Al190": [4.07, 0.14, 0.11], "Al141": [-4.14, -0.72, 0.45], "Al151": [-2.85, -3.17, -0.03], "O196": [1.01, -4.19, -1.42], "O139": [-3.86, -2.45, 1.28], "Al146": [1.94, -2.05, -4.4], "Al142": [4.45, -2.81, 1.08], "Al176": [4.25, 4.31, -2.12], "O82": [3.84, 4.24, -4.19], "Al192": [-2.02, -5.58, -4.93], "O216": [-2.0, 3.95, -6.52]}}, "run_times": ["r²SCAN relaxation in our DFT code (270 atoms): 71 s on 16 vCPUs (AMD EPYC).", "r²SCAN single point with a search for lower states in our DFT code, 5 runs (269 to 271 atoms): 135 to 371 s each on 16 vCPUs (AMD EPYC, Intel Xeon).", "sketches of the reaction's routes from a model of springs: 6 s on 2 vCPUs (AMD EPYC).", "searches for saddles and their ends with a learned potential, and not DFT (271 atoms): 130 s on one shared H100.", "r²SCAN single point in our DFT code, 2 runs (271 atoms): 54 to 130 s each on 16 vCPUs (Intel Xeon).", "r²SCAN relaxation of a reaction's end in our DFT code, 3 runs (269 to 271 atoms): 79 to 377 s each on 16 vCPUs (AMD EPYC, Intel Xeon).", "r²SCAN elastic band in our DFT code (271 atoms): 1,269 s on 16 vCPUs (Intel Xeon).", "HSE06 relaxation in our DFT code (270 atoms): 19 s on one H200.", "HSE06 single point with a search for lower states in our DFT code, 5 runs (269 to 271 atoms): 35 to 42 s each on one H200.", "HSE06 relaxation of a reaction's end in our DFT code, 3 runs (269 to 271 atoms): 17 to 20 s each on one H200.", "HSE06 elastic band in our DFT code (271 atoms): 173 s on one H200.", "HISS single point with a search for lower states in our DFT code, 4 runs (269 to 271 atoms): 51 to 74 s each on one H200.", "HISS single point with a search for lower states in our DFT code (270 atoms): 63 s on one H100.", "RPBE single point with a search for lower states in our DFT code, 5 runs (269 to 271 atoms): 80 to 222 s each on 16 vCPUs (AMD EPYC, Intel Xeon).", "r²SCAN+rVV10 single point with a search for lower states in our DFT code, 5 runs (269 to 271 atoms): 106 to 283 s each on 16 vCPUs (AMD EPYC, Intel Xeon).", "r²SCAN displacements of hydrogen in our DFT code, 3 runs (271 atoms): 401 to 685 s each on 16 vCPUs (AMD EPYC, Intel Xeon)."]}